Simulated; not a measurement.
{"step": "SiBrCH3* → CH3* + SiBr*", "face": "HfSi(210)", "about": "Part of a network of reactions for the thermal atomic layer deposition of HfSi on itself. The slab was cut from the crystal at rev-vdW-DF2's lattice (a = 6.878, b = 3.778, c = 5.234 Å), and is 6.0 Å thick, with its lowest 42% of atoms held and Si outermost. In rev-vdW-DF2 it had the lowest surface energy of 39 endings of 9 low-index faces that aren't polar, each in its smallest cell, at chemical potentials midway between those of the film's equilibria with its two neighbouring solids. In rev-vdW-DF2's tests of this slab with Cl, CO and an adatom, a finer k-mesh than the energies' moved an energy of adsorption by up to 0.004 eV (0.2%), a wider cell (where the site was the same) by 0.009 eV (0.5%), and more held layers by 0.07 eV (4.1%), where the percentages are of those energies' mean size.", "method": "Plane-wave PAW DFT in our DFT code. rev-vdW-DF2 made the structures and vibrations, from starts that learned potentials proposed, and r²SCAN+rVV10, optB88-vdW and RPBE are single points on those structures. optB88-vdW is close kin to rev-vdW-DF2, so their agreement shows little, and RPBE has no dispersion, so it binds large fragments too weakly. A star marks what is adsorbed. Each fragment is alone in its cell on a clean face, where a film that grows is crowded and rough. Energies are electronic, with no zero-point energy unless they say so. The slab is Hf24Si24, with its lowest 20 atoms held, in a cell of 1.07 nm² by 22.5 Å, with a dipole correction. Its k-mesh is 2×2 shifted for structures and 3×3 for energies, which are extrapolated from a Gaussian smearing of 0.2 eV. Each energy had a search for lower electronic states. rev-vdW-DF2's also tested for a magnet, and the other methods have spin only where it found one. Wavenumbers are with the slab held still, so by the reduced mass the stretch of a bond to one of its atoms is too low, by up to about half where that atom is much the lighter. Reactants and products are each at their lowest found, and apart, from runs that aren't among those timed here. Atoms count as bonded within 1.22 times the sum of their covalent radii plus 0.1 Å, and hollows of different stacking aren't told apart.", "search": "The learned potential PET-MAD began 18 scans and 40 guesses with the bonds half made, and refined the lowest, which it also tried at 24 other places. Another learned potential climbed from 32 copies of the lowest tops. DFT tried 2 of the lowest paths, and a lower one may exist. Moves between sites and conformers are taken to be faster than the step. One calculator jumped between all these structures, which is the likely cause of any warning on its trajectory's energy.", "known_errors": ["Against 15 barriers of small molecules on Ru, Rh, Ir and NiAl, derived from measurements (three are those of functionals that match molecular beams, one of them RPBE), the mean absolute error was 0.41 eV (46% of the mean size) in rev-vdW-DF2, 0.50 (55%) in r²SCAN+rVV10, 0.35 (39%) in optB88-vdW and 0.16 (18%) in RPBE. On average rev-vdW-DF2 put the 7 from the gas 0.56 eV (77%) too low, the 5 splittings on the surface 0.29 eV (31%) too low and the 3 recombinations 0.28 eV (22%) too high. In rev-vdW-DF2, 29 differences between them of over 0.2 eV (0.87 on average) were 58% off, and 86% had the right sign. So rev-vdW-DF2 missed our pass mark (0.2 eV and 25%, with differences under 50% off and 85% right in sign). RPBE met it. Trends between faces are barely tested. No measured case had a halogen, a precursor or a large ligand, or was on Mo or a silicide.", "A random 162 steps were searched again on PET-MAD alone, about three times as hard and from another seed. In rev-vdW-DF2 its top was over 0.1 eV lower (about 14% of a typical barrier) in 24, and that much higher in 11. Only 10 of the lower ones were converged saddles that lead to the products, and those were at most 0.5 eV lower.", "As a test of the program alone, VASP made r²SCAN+rVV10 single points on the same structures for 1099 steps of smaller fragments without spin. Its barriers differed from our DFT code's by a mean 0.004 eV (0.6% of their mean size), and by at most 0.03."], "outcome": "The top is a saddle that was converged on DFT's forces, with a negative curvature along its mode. DFT relaxations from its two sides gave the structures before and after it. Those could stop at 0.05 eV/Å, so either may be a shelf and no true minimum.", "top_above_the_reactants_eV": {"rev-vdW-DF2": 1.37, "r²SCAN+rVV10": 1.42, "optB88-vdW": 1.35, "RPBE": 1.33, "range": "0.09 eV, 7% of their mean size (0.07 eV without RPBE)"}, "reaction_energy_eV": {"rev-vdW-DF2": 0.74, "r²SCAN+rVV10": 0.86, "optB88-vdW": 0.79, "RPBE": 1.03, "range": "0.29 eV, 34% of their mean size (0.12 eV without RPBE)", "signs": "agree"}, "rates": {"about": "By transition-state theory, at kT/h over the highest in free energy of the top and the two sides, with no tunnelling, diffusion or count of equivalent paths. Where two fragments meet, a constant is per site, and is to be multiplied by both coverages. The adsorbate's atoms vibrate harmonically on a rigid slab, with imaginary modes and those under 50 cm⁻¹ raised to that, which understates the entropy of what is loosely bound.", "°C": [200, 300, 400], "forward": {"rev-vdW-DF2_zero_point_change_to_the_top_eV": -0.07, "rev-vdW-DF2_prefactor_over_the_top_at_300_°C_per_s": "4.3e+12", "log10_rate_constant_per_s": {"rev-vdW-DF2": [-1.3, 1.2, 2.9], "r²SCAN+rVV10": [-1.9, 0.7, 2.5], "optB88-vdW": [-1.1, 1.3, 3.0], "RPBE": [-0.8, 1.5, 3.2], "range": [1.1, 0.8, 0.7], "range_without_RPBE": [0.8, 0.6, 0.5]}}, "backward": {"rev-vdW-DF2_zero_point_change_to_the_top_eV": -0.03, "rev-vdW-DF2_prefactor_over_the_top_at_300_°C_per_s": "1.8e+13", "log10_rate_constant_per_s": {"rev-vdW-DF2": [6.7, 7.9, 8.8], "r²SCAN+rVV10": [7.5, 8.5, 9.3], "optB88-vdW": [7.5, 8.5, 9.3], "RPBE": [10.3, 10.9, 11.3], "range": [3.6, 3.0, 2.5], "range_without_RPBE": [0.8, 0.6, 0.5]}}}, "in_rev-vdW-DF2": {"apart": {"SiBrCH3*": "Si to 2 Hf and 1 Si; Br to 1 Hf", "CH3*": "C to 2 Hf and 1 Si; H to 1 Hf (×2)", "SiBr*": "Si to 2 Hf and 1 Si; Br to 1 Hf"}, "along_the_path": {"before": {"eV_against_the_top_on_the_structures_mesh": -1.31, "parting_C1–Si5_Å": 1.9, "bonded": "Si to 2 Hf and 1 Si; Br to 1 Hf"}, "top": {"eV_against_the_top_on_the_structures_mesh": 0.0, "parting_C1–Si5_Å": 2.91, "bonded": "C to 1 Hf; Si to 2 Hf and 1 Si"}, "after": {"eV_against_the_top_on_the_structures_mesh": -0.06, "parting_C1–Si5_Å": 3.5, "bonded": "C to 1 Hf; Si to 2 Hf and 1 Si"}}, "at_the_top": {"bonds_to_the_slab_Å": {"C1–Hf(s)": [2.27], "Si5–Si(s)": [2.32], "Si5–Hf(s)": [2.54, 3.12]}, "own_bonds_Å": {"C1–H2": 1.12, "C1–H3": 1.1, "C1–H4": 1.1, "Si5–Br6": 2.25}, "bader_charge_e": -0.73, "bader_charges_e": {"C1": -0.5, "H2": -0.02, "H3": 0.01, "H4": 0.02, "Si5": 0.38, "Br6": -0.62}, "work_function_eV": {"clean": 4.4, "with_it": 4.65}, "d_band_centre_of_the_bonded_atoms_when_clean_eV": 1.42, "largest_move_of_a_slab_atom_Å": 0.34, "wavenumbers_cm-1": "135i 30 41 118 125 160 196 245 345 455 476 539 1108 1339 1379 2782 2981 3040", "structure_Å": "C1 0.00 0.00 2.16; H2 -1.08 0.27 2.02; H3 0.46 0.82 2.73; H4 0.01 -0.92 2.77; Si5 2.79 -0.36 1.43; Br6 3.24 0.36 3.52; Hf(s) 0.10 -0.01 -0.10; Hf(s) 3.10 -1.43 -0.85; Si(s) 2.42 1.33 -0.12"}}, "run_times": ["a search for a fragment's poses with the learned potential PET-MAD (54 atoms): 382 s on 16 vCPUs (AMD EPYC).", "a search for a step's saddles with the learned potential PET-MAD (54 atoms): 1,024 s on 16 vCPUs (AMD EPYC).", "rev-vdW-DF2 search for a saddle and its ends in our DFT code, with the learned potential PET-MAD choosing the steps, 2 runs (54 atoms): 360 to 462 s each on 16 vCPUs (AMD EPYC).", "rev-vdW-DF2 relaxation of a slab in our DFT code (48 atoms): 69 s on 16 vCPUs (Intel Xeon).", "rev-vdW-DF2 single point on a slab in our DFT code, with a search for lower electronic states, 3 runs (48 to 54 atoms): 25 to 300 s each on 16 vCPUs (AMD EPYC, Intel Xeon).", "r²SCAN+rVV10 single point on a slab in our DFT code, with a search for lower electronic states, 2 runs (48 to 54 atoms): 90 to 269 s each on 16 vCPUs (AMD EPYC, Intel Xeon).", "optB88-vdW single point on a slab in our DFT code, with a search for lower electronic states, 2 runs (48 to 54 atoms): 50 to 147 s each on 16 vCPUs (AMD EPYC, Intel Xeon).", "RPBE single point on a slab in our DFT code, with a search for lower electronic states, 2 runs (48 to 54 atoms): 24 to 212 s each on 16 vCPUs (AMD EPYC, Intel Xeon).", "searches for saddles and their ends with a learned potential, and not DFT (54 atoms): 11 s on one shared H100.", "rev-vdW-DF2 force constants of an adsorbate by finite differences in our DFT code (54 atoms): 1,064 s on 16 vCPUs (Intel Xeon)."]}